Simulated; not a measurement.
{"formula": "Co2TaAl", "space_group": "Fm-3m", "property": "magnetic ground state among collinear orders", "method": {"name": "r²SCAN", "program": "dft", "known_error": "On metals of V to Ni other than oxides and halides in our tests, it told rightly whether a magnet has a net moment or is an antiferromagnet in 82 of 96, made strong magnets' net moments 14% too large on average, and gave moments to 13 of 22 that have no magnetic order."}, "notes": ["The moments are spins alone, and a site's is that within a sphere whose radius is about 0.4 of its atom's shortest bond.", "The values with spin–orbit coupling rest on a further run, with no atom moved and the spins started along c. All the others leave it out.", "The polarisation is averaged over about 0.1 eV.", "r²SCAN can give a metal moments that are too large, or that the real one lacks, and can choose the wrong order."], "caution": "Some of these results are doubtful; see the notes after them.", "values": {"magnetic_order": "ferromagnetic", "kind_of_order_is_decided_in_this_method": true, "net_moment_μB_per_formula_unit": 2.0, "magnetisation_T": 0.45, "site_moments_μB": {"Co": 1.18, "Ta": -0.09}, "spin_polarisation_at_fermi_level_percent": 100, "whole_band_gap_of_the_insulating_spin_eV": 1.21, "with_spin_orbit": {"sizes_of_spin_moments_μB": {"Co": 1.18}, "net_spin_moment_μB_per_formula_unit": 2.0}, "without_it_on_the_same_k_points": {"sizes_of_spin_moments_μB": {"Co": 1.18}, "net_spin_moment_μB_per_formula_unit": 2.0}, "list_of_orders": [{"order": "parallel spins", "energy_meV_per_magnetic_atom": 0}, {"order": "spins opposed in 1/6 of the Co–Co pairs at 2.96 Å", "energy_meV_per_magnetic_atom": 67}, {"order": "spins opposed in 1/3 of the Co–Co pairs at 2.96 Å", "energy_meV_per_magnetic_atom": 133}, {"order": "spins opposed in half of the Co–Co pairs at 2.96 Å", "energy_meV_per_magnetic_atom": 134}, {"order": "spins opposed in all of the Co–Co pairs at 2.96 Å (0.8 μB on Co)", "energy_meV_per_magnetic_atom": 321}]}, "measured": ["The measured magnetic order is ferromagnetic (quoted by Rambabu et al., Journal of Magnetism and Magnetic Materials, 2022).", "A real order can be non-collinear, or repeat over a longer distance than any of the few arrangements that are calculated.", "Measured: ordered moment 0.75 μB (for Co).", "Measured: saturation moment per atom 0.375 μB (L2_1)."], "structure": {"cell": {"a": 5.921}, "sites": [["Co", "8c", 0.25, 0.25, 0.25], ["Ta", "4a", 0, 0, 0], ["Al", "4b", 0.5, 0.5, 0.5]], "relaxed_in": "r²SCAN", "starting_structure": "a calculated one from the Materials Project"}, "ground_state": {"method": "r²SCAN", "program": "dft", "energy_above_hull_meV_per_atom": 0}, "notes_on_the_results": {"notes": ["By their coarse meshes of k-points, the list's energies can be several meV off.", "This is the lowest state found from eight collinear starts. The list's distances and energies, per Co, are from rougher runs with fewer k-points, on the structure relaxed from parallel spins. With the two compared states relaxed and with the full k-points, the best other state of short period lies 131 meV per Co higher. An order that turns over less often, as with two layers up and two down, lies closer to parallel spins, at +65 meV per Co with the full k-points, but isn't counted as the best other state. The list leaves out further states, from +171 up.", "It is a half-metal, with its gap in the minority spin."]}}